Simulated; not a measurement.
{"formula": "Ba3ZnSi3", "space_group": "Imm2", "property": "electric field gradients and quadrupole couplings", "method": {"name": "r²SCAN", "program": "dft", "known_error": "In our tests on 74 crystals, 83 quadrupole couplings of various elements lay typically 10% from the measured ones, and within 25% four times in five, though small ones can be far off."}, "notes": ["The gradients are for atoms at rest. Vzz is the tensor's principal value of largest size. A coupling is the size of eQVzz/h, for the isotope's tabulated quadrupole moment Q (Stone, IAEA, INDC(NDS)-0833, 2021). A site's number counts its element's sites in the structure's order."], "caution": "Some of these results are doubtful; see the notes after them.", "structure": {"cell": {"a": 4.231, "b": 5.012, "c": 19.593}, "sites": [["Ba", "2a", 0, 0, 0], ["Ba", "2a", 0, 0, 0.3655], ["Ba", "2b", 0, 0.5, 0.6774], ["Zn", "2b", 0, 0.5, 0.2446], ["Si", "2a", 0, 0, 0.5496], ["Si", "2a", 0, 0, 0.8094], ["Si", "2b", 0, 0.5, 0.1184]], "relaxed_in": "r²SCAN", "starting_structure": "a calculated one from the Alexandria database"}, "values": {"sites": {"Ba1": {"Vzz_1e21_V_per_m2": 1.16, "asymmetry": 0.52, "isotope": "137Ba", "quadrupole_coupling_size_MHz": 6.6, "highest_NQR_line_MHz": 3.45}, "Ba2": {"Vzz_1e21_V_per_m2": -5.36, "asymmetry": 0.19, "isotope": "137Ba", "quadrupole_coupling_size_MHz": 30.6, "highest_NQR_line_MHz": 15.4}, "Ba3": {"Vzz_1e21_V_per_m2": -6.94, "asymmetry": 0.49, "isotope": "137Ba", "quadrupole_coupling_size_MHz": 39.6, "highest_NQR_line_MHz": 20.6}, "Zn": {"Vzz_1e21_V_per_m2": 10.6, "asymmetry": 0.3, "Vzz_axis": "along b", "isotope": "67Zn", "quadrupole_coupling_size_MHz": 31.3, "highest_NQR_line_MHz": 9.23}, "Si1": {"Vzz_1e21_V_per_m2": 3.49, "asymmetry": 0.83}, "Si2": {"Vzz_1e21_V_per_m2": -0.38, "asymmetry": 0.66}, "Si3": {"Vzz_1e21_V_per_m2": 3.32, "asymmetry": 0.8}}}, "ground_state": {"method": "r²SCAN", "program": "dft", "energy_above_hull_meV_per_atom": 12, "magnetic_order": "none"}, "notes_on_the_results": {"notes": ["At Ba1, Ba2, Ba3, Si1, Si2 and Si3, a coarser mesh of k-points may change the gradient by up to a quarter, or by 0.04 × 10²¹ V/m² where it is small.", "Where the asymmetry is near 1, Vzz's sign and axis say little."]}, "run_times": {"this_property": ["r²SCAN single point with electric field gradients, 2 runs (7 atoms): 13 s (1,125 k-points) and 26 s (2,160 k-points) on 16 vCPUs (AMD EPYC)."]}}